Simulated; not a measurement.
{"formula": "SrMgSn", "space_group": "Pnma", "property": "surface energy and work function", "of": {"face": "(1 0 1)", "termination": "SrSn, with Sr at 0.15 Å beneath it as cut"}, "method": {"name": "r²SCAN on a slab", "program": "dft", "known_error": "In our r²SCAN tests, work functions were 0.2 eV too low on average and up to 0.7 (37 faces of 16 crystals), and five elements' mean surface energies within 21% of measurement; compounds' are untested."}, "notes": ["The surface stress is rough: in our test on one face of a metal, it went from 0.8 to 1.9 N/m with the mesh and the thickness.", "The cut breaks 10.2 Sr–Mg (3.75 to 3.87 Å), 10.2 Sr–Sn (3.42 to 3.49 Å), 6.8 Sr–Sr (4.16 Å) and 3.4 Mg–Sn (3.08 Å) bonds per nm², for the two new faces together.", "The slab is bare and stoichiometric. A learned potential (PET-OMat) chose its cut and starting positions, from which r²SCAN relaxed it. A reconstruction may have been missed, and no other thickness was tried.", "The values leave out spin–orbit coupling."], "caution": "The crystal's structure or ground state is in some doubt; see the notes after the results.", "structure": {"cell": {"a": 8.209, "b": 4.888, "c": 8.856}, "sites": [["Sr", "4c", 0.0109, 0.25, 0.1895], ["Mg", "4c", 0.1474, 0.25, 0.5678], ["Sn", "4c", 0.2788, 0.25, 0.8931]], "relaxed_in": "r²SCAN", "starting_structure": "a measured one from the Crystallography Open Database", "slab": {"atoms": 24, "thickness_A": 12.0, "surface_cell": {"a": 4.89, "b": 12.08, "gamma": 90.0}}}, "values": {"surface_energy_J_per_m2": 0.67, "work_function_eV": 2.62, "tensile_surface_stress_averaged_over_directions_N_per_m": 0.4, "outer_atoms_move_out_from_slab_middle_A": {"Sr": 0.15, "Sn": -0.08}}, "ground_state": {"method": "r²SCAN", "program": "dft", "energy_above_hull_meV_per_atom": 0, "magnetic_order": "none"}, "notes_on_the_results": {"notes": ["The remaining notes are on the crystal's structure and ground state.", "The ground state's bands, in r²SCAN, touch or overlap only slightly, and that functional can close a real gap."]}, "run_times": {"this_property": ["The learned potential PET-OMat, first guess at the structure, which DFT may not use (12 atoms): 13 s on 4 vCPUs (AMD EPYC).", "The learned potential PET-OMat, screening and relaxations of candidate slabs, 3 runs (at most 128 atoms): from 27 s (1 face) to 3.4 min (13 faces) on 16 vCPUs, summing to 4.4 min.", "r²SCAN relaxation in a fixed cell, 3 runs (24 atoms, cell with vacuum): from 22 s (24 k-points, 4 steps) to 42 s (40 k-points, 4 steps) on 16 vCPUs (AMD EPYC), summing to 1.7 min.", "r²SCAN single point, 6 runs: from 18 s (12 atoms, 672 k-points) to 92 s (24 atoms, 84 k-points, cell with vacuum) on 16 vCPUs (AMD EPYC), summing to 3.6 min.", "r²SCAN single point with band energies, 2 runs (24 atoms, 84 k-points, bands at 22 k-points, cell with vacuum): 44 to 66 s each on 16 vCPUs (AMD EPYC).", "Together these used 3.1 vCPU-hours.", "These runs were for 3 cuts of its faces together."]}}